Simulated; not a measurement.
{"fragment": "Mo(CH3NCH2)", "formula": "MoC2H5N", "face": "Mo(111)", "about": "Part of a network of reactions for the thermal atomic layer deposition of Mo on itself. The slab was cut from the crystal at rev-vdW-DF2's lattice (a = 3.149 Å), and is 9.7 Å thick, with its lowest 50% of atoms held. In rev-vdW-DF2 its surface energy is 8% above that of the lowest face that was tried, (110). In rev-vdW-DF2's tests of this slab with Cl, CO and an adatom, a finer k-mesh than the energies' moved an energy of adsorption by up to 0.03 eV (1.5%), a wider cell (where the site was the same) by 0.010 eV (0.6%), and more held layers by 0.06 eV (3.7%), where the percentages are of those energies' mean size.", "method": "Plane-wave PAW DFT. rev-vdW-DF2 made the structures and vibrations, from starts that learned potentials proposed, and r²SCAN+rVV10, optB88-vdW and RPBE are single points on those structures. optB88-vdW is close kin to rev-vdW-DF2, so their agreement shows little, and RPBE has no dispersion, so it binds large fragments too weakly. A star marks what is adsorbed. Each fragment is alone in its cell on a clean face, where a film that grows is crowded and rough. Energies are electronic, with no zero-point energy unless they say so. The slab is Mo84, with its lowest 42 atoms held, in a cell of 1.20 nm² by 27.5 Å, with a dipole correction. Its k-mesh is 2×2 shifted for structures and 3×3 shifted for energies, which are extrapolated from a Gaussian smearing of 0.2 eV. Each energy had a search for lower electronic states. rev-vdW-DF2's also tested for a magnet, and the other methods have spin only where it found one. Free molecules and solids were relaxed in rev-vdW-DF2 too, in cells and meshes of their own, and each method has one cutoff for them and the slab. Atoms count as bonded within 1.22 times the sum of their covalent radii plus 0.1 Å, and hollows of different stacking aren't told apart. Wavenumbers are with the slab held still, so by the reduced mass the stretch of a bond to one of its atoms is too low, by up to about half where that atom is much the lighter.", "search": "The learned potential PET-MAD relaxed 112 starts, which were made by docking it at random sites. It then tried 64 changes to the lowest. Another learned potential relaxed 144 more starts. DFT relaxed 5 of the proposed structures.", "known_errors": ["Against 9 binding energies of H, O and small molecules on Ru, Rh and Ir, derived from measurements, the mean absolute error was 0.33 eV (29% of the mean size) in rev-vdW-DF2, 0.49 (43%) in r²SCAN+rVV10, 0.33 (29%) in optB88-vdW and 0.29 (25%) in RPBE. In rev-vdW-DF2, all of them were too strong. RPBE's error is mostly that of NH₃ and two alkanes, which it binds too weakly or not at all. In rev-vdW-DF2, 7 differences between them of over 0.2 eV (0.61 on average) were 25% off, and 100% had the right sign. So rev-vdW-DF2 missed our pass mark (0.2 eV and 25%, with differences under 50% off and 85% right in sign). Trends between faces are barely tested. No measured case had a halogen, a precursor or a large ligand, or was on Mo or a compound.", "In all 26 whole reactions that were checked against tabulated enthalpies (of metal halides, carbonyls and RuO₄), all four methods put the way from the gaseous precursor to the film too far uphill, by a mean 1.6 to 1.9 eV a molecule (47% to 57% of the mean size). Their spread doesn't show this error, and how it's shared among the steps is unknown.", "A random 75 early fragments were searched again, about three times as hard and from another seed. In rev-vdW-DF2 that found a state over 0.1 eV lower (3% of a mean formation energy) in 6 of them, by at most 0.8 eV. The larger ones among them had had about 50 to 65 starts on PET-MAD, where later ones have 112."], "first_starts_that_became_something_else_on_PET-MAD": {"Mo* + CH3NCH2*": 6, "Mo(CH3NCH)* + H*": 1, "MoH(CH3NCH)*": 1}, "formation_energy_eV": {"reaction": "Mo(solid) + 2 CH4(g) + NH3(g) → Mo(CH3NCH2)* + 3 H2(g)", "rev-vdW-DF2": 1.05, "r²SCAN+rVV10": 1.19, "optB88-vdW": 1.02, "RPBE": 2.17, "range": "1.15 eV, 85% of their mean size (0.17 eV without RPBE)", "signs": "agree"}, "in_rev-vdW-DF2": {"bonded": "Mo to 7 Mo; C to 2 Mo; N to 1 Mo", "bonds_to_the_slab_Å": {"Mo1–Mo(s)": [2.43, 2.62, 2.69, 2.75, 2.95, 3.06, 3.09], "C2–Mo(s)": [2.27, 2.61], "N5–Mo(s)": [2.16]}, "own_bonds_Å": {"C2–H3": 1.14, "C2–H4": 1.11, "Mo1–N5": 2.19, "C2–N5": 1.48, "N5–C6": 1.47, "C6–H7": 1.1, "C6–H8": 1.11, "C6–H9": 1.1}, "bader_charge_e": -0.74, "bader_charges_e": {"Mo1": 0.17, "C2": -0.06, "H3": -0.06, "H4": -0.01, "N5": -1.1, "C6": 0.3, "H7": 0.0, "H8": -0.0, "H9": 0.01}, "work_function_eV": {"clean": 4.27, "with_it": 3.97}, "d_band_centre_of_the_bonded_atoms_when_clean_eV": -0.16, "largest_move_of_a_slab_atom_Å": 0.12, "wavenumbers_cm-1": "96 113 132 147 175 198 219 244 337 378 508 593 851 1044 1066 1078 1126 1187 1364 1388 1424 1438 2531 2850 2886 2939 2986", "poses_and_their_eV_above_it_on_the_structures_mesh": [["Mo to 7 Mo; C to 2 Mo; N to 1 Mo", 0.0], ["Mo to 7 Mo; C to 2 Mo; N to 1 Mo", 0.11], ["Mo to 7 Mo; N to 1 Mo", 0.14], ["Mo to 7 Mo; C to 2 Mo; N to 2 Mo", 0.18], ["Mo to 7 Mo; C to 1 Mo; H to 1 Mo; N to 1 Mo", 0.23]], "structure_Å": "Mo1 0.00 0.00 0.87; C2 -2.76 0.78 1.56; H3 -3.56 1.53 1.87; H4 -2.94 -0.12 2.18; N5 -1.43 1.37 1.82; C6 -1.26 1.91 3.18; H7 -0.25 2.35 3.28; H8 -1.37 1.11 3.94; H9 -2.01 2.69 3.39; Mo(s) 0.10 0.00 -1.56; Mo(s) 0.98 -2.48 -0.69; Mo(s) 1.81 1.94 -0.67; Mo(s) -2.47 0.46 -0.67; Mo(s) 2.58 -0.52 0.09; Mo(s) -1.51 -1.99 0.07; Mo(s) -0.72 2.47 0.11; Mo(s) -4.90 1.01 0.08"}, "run_times": ["a search for a fragment's poses with the learned potential PET-MAD (93 atoms): 329 s on 16 vCPUs (Intel Xeon).", "relaxations with a learned potential, and not DFT (93 atoms): 23 s on one shared H100.", "rev-vdW-DF2 relaxation of a slab, 6 runs (84 to 93 atoms): 71 to 728 s each on 16 vCPUs (AMD EPYC, Intel Xeon).", "rev-vdW-DF2 single point on a slab, with a search for lower electronic states, 3 runs (84 to 93 atoms): 73 to 595 s each on 16 vCPUs (AMD EPYC, Intel Xeon).", "r²SCAN+rVV10 single point on a slab, with a search for lower electronic states, 2 runs (84 to 93 atoms): 220 to 291 s each on 16 vCPUs (AMD EPYC).", "optB88-vdW single point on a slab, with a search for lower electronic states, 2 runs (84 to 93 atoms): 70 to 108 s each on 16 vCPUs (AMD EPYC).", "RPBE single point on a slab, with a search for lower electronic states, 2 runs (84 to 93 atoms): 80 to 172 s each on 16 vCPUs (AMD EPYC, Intel Xeon).", "rev-vdW-DF2 force constants of an adsorbate by finite differences in the DFT code, 2 runs (93 atoms): 671 to 944 s each on 16 vCPUs (AMD EPYC)."]}